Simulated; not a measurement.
{"formula": "AgGaS2", "space_group": "I-42d", "property": "the electronic and static permittivities, Born charges and optical vibrations at Γ", "method": {"name": "the dielectric response, starting from the crystal as relaxed in LDA", "program": "our DFT code", "run_in": "LDA", "as_run": ["Our DFT code calculated the response to a field and the vibrations at Γ by perturbation theory in LDA, for the relaxed crystal. The k-mesh may be coarse for the vibrations. It wasn't refined further, since a small error in their forces would change the static permittivity by under 4%."], "by_quantity": ["birefringence: LDA, of the electrons alone, at long wavelengths; in size", "refractive index: LDA, of the electrons alone, at long wavelengths"], "in_general": "Perturbation theory gives the electronic permittivity and, except in most magnets, the Born charges. Where it can't take the ground state's functional, another stands in. Harmonic vibrations give the ions' part. Against measurements, r²SCAN's electronic permittivity was typically 5% off (HSE06's 2%), at worst 31% high or 66% low, and the top frequency 3%. Across 120 crystals, r²SCAN's static permittivity was typically 4% off below 20, and 21% above. Our DFT code gives the electrons' response and force constants. A repeat uses VASP. Our own scripts take slopes where runs give only forces or Berry phases, impose symmetry and sum rules, find the modes, and apply Gonze and Lee's formulas.", "caveats": ["In our tests r²SCAN's ε∞ was 7% above measurement in GaAs, but 29% in Cu₂O, whose band edge has d states."]}, "notes": ["Our DFT code calculated the response to a field and the vibrations at Γ by perturbation theory in LDA, for the relaxed crystal. The k-mesh may be coarse for the vibrations. It wasn't refined further, since a small error in their forces would change the static permittivity by under 4%."], "caution": "Some of these results are doubtful; see the notes after them.", "structure": {"cell": {"a": 5.576, "c": 10.428}, "sites": [["Ag", "4a", 0, 0, 0], ["Ga", "4b", 0, 0, 0.5], ["S", "8d", 0.2798, 0.25, 0.125]], "relaxed_in": "LDA", "starting_structure": "a measured one from the Crystallography Open Database"}, "values": {"electronic_permittivity": 7.81, "static_permittivity": 10.2, "refractive_index": 2.794, "birefringence": 0.033, "lowest_optical_vibration_at_Γ_in_cm⁻¹": 38, "highest_vibration_at_Γ_without_the_longitudinal_shift_in_cm⁻¹": 362, "highest_vibration_at_Γ_with_the_longitudinal_shift_in_cm⁻¹": 390}, "notes_on_the_results": {"notes": ["Electronic permittivity ε∞, with the ions held: 7.87 in the plane of a and b and 7.68 along c, with a mean of 7.81. Well below the gap and above the vibrations, the mean gives a refractive index of 2.794, and the birefringence is 0.033, with the lower index for a field along c. In LDA, whose gaps are usually too narrow, the least direct gap is only 0.92 eV, so the index and the figures that follow from it may be too large. In our tests r²SCAN's ε∞ was 7% above measurement in GaAs, but 29% in Cu₂O, whose band edge has d states.", "Born charges in e, as means over directions: Ag +0.93, Ga +2.74, S −1.84 (principal values −2.77, −1.59 and −1.15).", "Static permittivity, with the ions free and the cell held: 10.1 in the plane of a and b and 10.4 along c, with a mean of 10.2. Of the 2.41 that the ions add to the mean, 0.86 comes from the vibration at 323 cm⁻¹ (kinetic energy 64% S and 35% Ga), 0.53 from that at 228 cm⁻¹ (81% S) and 0.37 from that at 362 cm⁻¹ (81% S and 19% Ga). The polar vibrations' mean frequency, weighted by what each adds and taken over inverse squares, is 279 cm⁻¹. That leaves out those under 161 cm⁻¹, which together add only 0.06.", "Optical vibrations at Γ, without the longitudinal shift, in cm⁻¹: 38* (×2), 67, 70*, 102* (×2), 161* (×2), 189, 228*, 248* (×2), 271, 303, 323* (×2), 340, 351, 361* (×2), 362*. Those marked * are infrared-active. The lowest one's kinetic energy is 80% Ag and 15% S, and the highest one's 81% S and 19% Ga. With the field that a long polar wave brings, the highest frequency in any direction is 390 cm⁻¹."], "on_the_method": {"caveats": ["In LDA, whose gaps are usually too narrow, the least direct gap is only 0.92 eV, so the index and the figures that follow from it may be too large."]}}, "run_times": {"this_calculation": ["Our DFT code, LDA DFPT Γ-point phonons, permittivity and Born charges with their ground state (8 atoms, 147 k-points, 1,920-point non-uniform k-mesh for the field's response in a reduced basis): 17 min on 16 vCPUs (Intel Xeon)."]}}